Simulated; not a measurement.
{"material": "amorphous Ga₀.₉Sn₀.₁O₁.₅₅ on 4H-SiC", "family": "amorphous insulators on GaN and silicon carbide", "design": {"channel": "4H-SiC", "host": "Ga", "guest": "Sn", "share": 0.1, "nitrogen": 0}, "what": "one cell of amorphous Ga₀.₉Sn₀.₁O₁.₅₅", "formula": "Ga44Sn5O76", "method": "Quenched from the melt with the learned potential PET-MAD, which also gave the vibrations, and relaxed with its cell in r²SCAN (our DFT code). The gap with vibrations is from one snapshot, so its difference from the gap at rest is noisy. A gap is at Γ. It passes over one filled level for every 20 anions, and up to as many empty ones that are spread over fewer than ten atoms. The optical permittivity is from r²SCAN in VASP.", "check_against_measurements": {"summary": "Barriers for holes were compared with 18 photoemission values from three groups, mostly of simple oxides on GaN. A change of insulator within one group's values was 0.63 eV off, against 1.03 eV for predicting no change, but among the metal oxides alone it was hardly better than predicting no change. Barriers for electrons failed the same check (1.6 eV off, no better than no change), and oxynitrides, the interface's own dipole and the other properties are unchecked.", "properties": {"barrier for holes": {"bar": "missed, with an error in a change of 0.63 eV, where 0.5 was allowed and predicting no change gives 1.03", "least_change_taken_as_resolved": "0.65 eV"}}, "failed": {"barrier for electrons": "an error in a change of 1.63 eV, against a bar of 0.50 and 1.60 for predicting no change"}}, "known_limit": "Against 12 measured cases on GaN and SiC, ten of this method's conduction edges were within about 0.8 eV, as often high as low. MgO's was about 3 eV too low, and that of an oxide of Al and Ti 1.5 eV too high. So a change in the barrier for electrons between insulators was no better than predicting none.", "caveats": ["By our own rule, a cell is partly crystallised if its cations' strongest Bragg peak is over half a perfect crystal's. Glassy ones have 0.15 to 0.4 of it, and some lie between.", "The hybrid's gaps of these glasses can miss those of real films by about 2 eV either way. Silica's is 9.9 eV against a measured 8.9 (Afanas'ev and Stesmans, 2000), and MgO's barriers on GaN are 2.3 eV for holes and 0.1 for electrons, against a measured 1.2 and 2.8 (Supardan and colleagues, 2019)."], "quench_ps": 14.7, "partly_crystallised": false, "density_g_cm3": 5.237, "optical_permittivity_zz": 3.595, "gap_ev": {"r2scan": 2.297, "hse06": 3.399, "dielectric_dependent_pbe0": 4.413, "dielectric_dependent_pbe0_with_vibrations": 4.207}, "cations": {"Ga": {"anions_around": 4.523, "median_bond_angstrom": 1.884}, "Sn": {"anions_around": 5.8, "median_bond_angstrom": 2.061}}, "largest_force_left_ev_angstrom": 0.059, "structure_from_learned_potential": {"lattice_angstrom": [[11.612, 0.0, 0.0], [0.0, 11.612, 0.0], [0.0, 0.0, 11.612]], "sites_fractional": [["O", 0.9348, 0.7192, 0.2068], ["O", 0.2659, 0.5187, 0.4616], ["O", 0.151, 0.8358, 0.2051], ["O", 0.7296, 0.2732, 0.1316], ["Ga", 0.7646, 0.7036, 0.6599], ["O", 0.0696, 0.6921, 0.8627], ["Ga", 0.1431, 0.4155, 0.1663], ["O", 0.8879, 0.3881, 0.4587], ["Ga", 0.0235, 0.6128, 0.7253], ["O", 0.6289, 0.342, 0.346], ["O", 0.1198, 0.047, 0.0447], ["O", 0.3394, 0.7209, 0.5156], ["Ga", 0.5545, 0.8763, 0.7546], ["O", 0.7414, 0.3697, 0.8022], ["Ga", 0.4206, 0.0115, 0.253], ["O", 0.2447, 0.9445, 0.5991], ["Ga", 0.6439, 0.0726, 0.4248], ["Ga", 0.5275, 0.5507, 0.9951], ["Ga", 0.8804, 0.2293, 0.1219], ["Ga", 0.7187, 0.3296, 0.9658], ["Ga", 0.5688, 0.1442, 0.7028], ["Sn", 0.3713, 0.5276, 0.3064], ["Ga", 0.0797, 0.977, 0.1793], ["Ga", 0.3779, 0.9041, 0.9637], ["O", 0.8878, 0.0892, 0.0456], ["Ga", 0.5105, 0.3789, 0.4565], ["Ga", 0.2175, 0.7327, 0.874], ["O", 0.5109, 0.8399, 0.9066], ["Ga", 0.041, 0.3712, 0.659], ["O", 0.3499, 0.2882, 0.9933], ["O", 0.5155, 0.2863, 0.7514], ["Ga", 0.9994, 0.0229, 0.9328], ["O", 0.2641, 0.1347, 0.4416], ["O", 0.5537, 0.5414, 0.8367], ["O", 0.3699, 0.5566, 0.9615], ["O", 0.8354, 0.7442, 0.5161], ["Ga", 0.4101, 0.8025, 0.401], ["Ga", 0.2079, 0.1927, 0.298], ["O", 0.7198, 0.9311, 0.8745], ["O", 0.3947, 0.3023, 0.5513], ["O", 0.0908, 0.725, 0.6141], ["O", 0.6988, 0.1809, 0.9077], ["Ga", 0.9884, 0.4436, 0.9435], ["Ga", 0.7445, 0.0501, 0.9801], ["O", 0.9283, 0.9567, 0.2398], ["O", 0.9891, 0.4415, 0.2117], ["O", 0.7722, 0.1687, 0.4343], ["O", 0.7131, 0.7685, 0.2629], ["O", 0.6136, 0.424, 0.0354], ["O", 0.5043, 0.5416, 0.4264], ["O", 0.4673, 0.7661, 0.6833], ["Ga", 0.6079, 0.4313, 0.7177], ["Ga", 0.6462, 0.3984, 0.1968], ["O", 0.8786, 0.685, 0.767], ["O", 0.6922, 0.8478, 0.6741], ["O", 0.2769, 0.6557, 0.7489], ["O", 0.0292, 0.0843, 0.5149], ["O", 0.2809, 0.778, 0.0079], ["O", 0.1334, 0.4318, 0.0053], ["Sn", 0.8334, 0.8478, 0.1425], ["O", 0.7821, 0.7388, 0.0134], ["Ga", 0.8984, 0.5672, 0.1658], ["Ga", 0.9216, 0.7221, 0.9276], ["Sn", 0.261, 0.1589, 0.0463], ["O", 0.5346, 0.1086, 0.5382], ["Ga", 0.7868, 0.9688, 0.7325], ["O", 0.5726, 0.69, 0.0653], ["O", 0.3249, 0.0498, 0.9277], ["Ga", 0.0531, 0.7614, 0.3081], ["O", 0.6363, 0.3608, 0.5661], ["O", 0.1551, 0.2554, 0.1541], ["O", 0.5638, 0.777, 0.4533], ["O", 0.4944, 0.017, 0.7512], ["O", 0.9577, 0.8742, 0.9951], ["O", 0.7247, 0.1143, 0.6812], ["O", 0.3272, 0.1284, 0.2037], ["Sn", 0.5082, 0.6418, 0.5666], ["O", 0.7676, 0.9597, 0.4243], ["Ga", 0.7194, 0.8088, 0.4182], ["Ga", 0.9817, 0.3499, 0.3455], ["Ga", 0.2988, 0.7881, 0.1642], ["Ga", 0.2841, 0.4232, 0.9582], ["O", 0.9357, 0.2101, 0.2719], ["O", 0.3326, 0.9318, 0.3646], ["O", 0.5225, 0.5223, 0.2052], ["Ga", 0.3793, 0.1371, 0.5434], ["Ga", 0.3558, 0.3063, 0.7117], ["O", 0.3992, 0.9112, 0.1289], ["Ga", 0.2604, 0.0253, 0.7685], ["O", 0.9267, 0.9351, 0.6573], ["O", 0.8915, 0.0764, 0.8187], ["Ga", 0.9749, 0.8211, 0.5586], ["O", 0.3213, 0.1493, 0.693], ["O", 0.7514, 0.5303, 0.2107], ["O", 0.6937, 0.9422, 0.0921], ["Ga", 0.0004, 0.0872, 0.6782], ["Ga", 0.6332, 0.6416, 0.2043], ["O", 0.4556, 0.4999, 0.6497], ["Ga", 0.2542, 0.361, 0.4783], ["O", 0.9448, 0.2442, 0.6858], ["O", 0.0117, 0.4614, 0.792], ["Ga", 0.1758, 0.9932, 0.457], ["O", 0.1047, 0.0552, 0.799], ["O", 0.3776, 0.3581, 0.3499], ["Sn", 0.9126, 0.0685, 0.3838], ["O", 0.1122, 0.0597, 0.31], ["Ga", 0.7468, 0.3264, 0.4575], ["O", 0.2955, 0.4197, 0.7986], ["O", 0.1386, 0.3264, 0.3643], ["O", 0.0372, 0.5178, 0.5923], ["Ga", 0.8066, 0.2219, 0.774], ["O", 0.0492, 0.8732, 0.427], ["O", 0.2564, 0.5176, 0.183], ["Ga", 0.14, 0.6039, 0.5048], ["Ga", 0.3047, 0.7977, 0.6543], ["O", 0.0837, 0.6253, 0.3634], ["O", 0.181, 0.3198, 0.6143], ["O", 0.9302, 0.5758, 0.0098], ["Ga", 0.6428, 0.8188, 0.9895], ["O", 0.5634, 0.0292, 0.302], ["O", 0.8922, 0.3268, 0.99], ["O", 0.2826, 0.8698, 0.8055], ["O", 0.377, 0.7065, 0.2746], ["O", 0.664, 0.5917, 0.6288], ["Ga", 0.3944, 0.5521, 0.7897]]}, "structure_after_r2scan": {"lattice_angstrom": [[11.145, -0.084, 0.082], [-0.084, 11.534, 0.033], [0.082, 0.033, 12.032]], "sites_fractional": [["O", 0.9345, 0.7212, 0.2056], ["O", 0.2578, 0.5065, 0.4478], ["O", 0.1531, 0.8391, 0.2066], ["O", 0.7092, 0.2675, 0.1291], ["Ga", 0.7633, 0.7063, 0.6617], ["O", 0.0721, 0.7019, 0.8644], ["Ga", 0.1464, 0.4219, 0.1512], ["O", 0.8945, 0.4008, 0.451], ["Ga", 0.0345, 0.6262, 0.7303], ["O", 0.6327, 0.3378, 0.347], ["O", 0.1232, 0.0566, 0.0508], ["O", 0.3153, 0.7113, 0.5135], ["Ga", 0.5368, 0.8689, 0.7505], ["O", 0.7389, 0.3682, 0.8031], ["Ga", 0.4328, 0.0021, 0.2556], ["O", 0.2695, 0.9505, 0.5705], ["Ga", 0.6497, 0.0684, 0.4369], ["Ga", 0.5274, 0.5539, 0.9796], ["Ga", 0.8678, 0.2296, 0.1237], ["Ga", 0.7074, 0.3284, 0.9642], ["Ga", 0.5599, 0.1419, 0.7004], ["Sn", 0.3647, 0.5194, 0.305], ["Ga", 0.0836, 0.9839, 0.1822], ["Ga", 0.3922, 0.9027, 0.986], ["O", 0.8853, 0.0933, 0.0451], ["Ga", 0.5123, 0.3706, 0.4545], ["Ga", 0.2281, 0.7385, 0.8759], ["O", 0.5053, 0.8285, 0.9005], ["Ga", 0.041, 0.3831, 0.6686], ["O", 0.3654, 0.2872, 0.9931], ["O", 0.5102, 0.2865, 0.7415], ["Ga", 0.0044, 0.0287, 0.9349], ["O", 0.2809, 0.1318, 0.4317], ["O", 0.5525, 0.5423, 0.8269], ["O", 0.3623, 0.5565, 0.9523], ["O", 0.8335, 0.7482, 0.5207], ["Ga", 0.3987, 0.7944, 0.4032], ["Ga", 0.2521, 0.2178, 0.3001], ["O", 0.723, 0.928, 0.88], ["O", 0.3917, 0.2976, 0.5383], ["O", 0.1015, 0.7472, 0.6172], ["O", 0.6878, 0.1791, 0.9095], ["Ga", 0.9829, 0.4456, 0.9411], ["Ga", 0.7404, 0.0503, 0.9796], ["O", 0.925, 0.9596, 0.2359], ["O", 0.9929, 0.4441, 0.2086], ["O", 0.782, 0.168, 0.4472], ["O", 0.7056, 0.7685, 0.2625], ["O", 0.6104, 0.4317, 0.0324], ["O", 0.4979, 0.5323, 0.4278], ["O", 0.4525, 0.7646, 0.6689], ["Ga", 0.6096, 0.4288, 0.7116], ["Ga", 0.6402, 0.3958, 0.1974], ["O", 0.8776, 0.6907, 0.7685], ["O", 0.6864, 0.8485, 0.6835], ["O", 0.2655, 0.6523, 0.7514], ["O", 0.0382, 0.083, 0.5197], ["O", 0.2787, 0.7832, 0.0115], ["O", 0.1322, 0.4148, 0.9984], ["Sn", 0.831, 0.8505, 0.1411], ["O", 0.782, 0.7351, 0.0174], ["Ga", 0.9016, 0.5694, 0.1615], ["Ga", 0.9233, 0.7271, 0.9291], ["Sn", 0.2718, 0.1617, 0.0557], ["O", 0.5331, 0.0935, 0.5469], ["Ga", 0.7877, 0.9686, 0.7409], ["O", 0.5632, 0.6871, 0.0629], ["O", 0.3402, 0.0454, 0.9441], ["Ga", 0.0491, 0.7664, 0.3092], ["O", 0.6398, 0.3606, 0.5639], ["O", 0.1796, 0.2664, 0.1646], ["O", 0.5576, 0.7714, 0.4547], ["O", 0.4779, 0.0136, 0.7566], ["O", 0.9591, 0.8792, 0.9962], ["O", 0.7214, 0.1114, 0.6907], ["O", 0.3436, 0.1202, 0.2004], ["Sn", 0.5023, 0.6347, 0.5626], ["O", 0.7762, 0.9561, 0.4271], ["Ga", 0.7195, 0.806, 0.4141], ["Ga", 0.9841, 0.3523, 0.3381], ["Ga", 0.2996, 0.775, 0.1655], ["Ga", 0.2875, 0.4126, 0.9467], ["O", 0.9233, 0.2157, 0.268], ["O", 0.3287, 0.9234, 0.355], ["O", 0.5194, 0.5143, 0.2117], ["Ga", 0.3669, 0.0939, 0.5527], ["Ga", 0.3479, 0.3097, 0.6917], ["O", 0.4158, 0.8972, 0.1379], ["Ga", 0.2862, 0.033, 0.7939], ["O", 0.9317, 0.9406, 0.6638], ["O", 0.894, 0.0804, 0.8238], ["Ga", 0.9747, 0.8337, 0.5579], ["O", 0.3146, 0.1482, 0.6908], ["O", 0.7495, 0.5297, 0.2046], ["O", 0.684, 0.9381, 0.087], ["Ga", 0.0136, 0.0922, 0.6825], ["Ga", 0.627, 0.6403, 0.1981], ["O", 0.4438, 0.4957, 0.6474], ["Ga", 0.2437, 0.3521, 0.4825], ["O", 0.9486, 0.2476, 0.6897], ["O", 0.0087, 0.4705, 0.7955], ["Ga", 0.1777, 0.9984, 0.4415], ["O", 0.1168, 0.0637, 0.8089], ["O", 0.3694, 0.3435, 0.3311], ["Sn", 0.9255, 0.0717, 0.3825], ["O", 0.1085, 0.0689, 0.3087], ["Ga", 0.7533, 0.3274, 0.4571], ["O", 0.2915, 0.4104, 0.7963], ["O", 0.133, 0.3078, 0.3771], ["O", 0.0539, 0.5325, 0.604], ["Ga", 0.8054, 0.2209, 0.7779], ["O", 0.0435, 0.8807, 0.4231], ["O", 0.2494, 0.5363, 0.1823], ["Ga", 0.1543, 0.6164, 0.5049], ["Ga", 0.2798, 0.8005, 0.6474], ["O", 0.0754, 0.6366, 0.3782], ["O", 0.1816, 0.323, 0.6217], ["O", 0.9405, 0.5798, 0.0121], ["Ga", 0.6432, 0.8152, 0.9833], ["O", 0.5749, 0.0276, 0.3129], ["O", 0.8818, 0.3312, 0.995], ["O", 0.2716, 0.8722, 0.7914], ["O", 0.3786, 0.7003, 0.2787], ["O", 0.6619, 0.59, 0.6274], ["Ga", 0.3864, 0.5495, 0.7842]]}, "run_times": ["r²SCAN and HSE06 on the channel's crystal in our DFT code (8 atoms): 8 s on 16 vCPUs (Intel Xeon).", "melt, quench and vibrations of the glass with PET-MAD, 6 runs (125 atoms): 1,411 to 2,891 s each on 4 vCPUs (AMD EPYC, Intel Xeon).", "r²SCAN relaxation of the glass in our DFT code, 6 runs (125 atoms): 175 to 700 s each on 16 vCPUs (Intel Xeon).", "levels of the glass in our DFT code, once with HSE06 and twice with dielectric-dependent PBE0, 6 runs (125 atoms): 685 to 1,066 s each on 16 vCPUs (Intel Xeon).", "melt and quench of the insulator on the channel with PET-MAD, 10 runs (292 atoms): 824 to 1,701 s each on 16 vCPUs (AMD EPYC, Intel Xeon).", "r²SCAN relaxation of the stack in our DFT code, 10 runs (388 atoms): 223 to 685 s each on 16 vCPUs (Intel Xeon)."]}